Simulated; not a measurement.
{"formula": "CaSb2P", "space_group": "P4mm", "property": "plasma frequency and Fermi velocity", "method": {"name": "r²SCAN+rVV10", "program": "The DFT code and BoltzTraP2 26.3.1", "known_error": "In our tests on 28 metals, its plasma frequencies missed the measured ones by 13% in the median and were mostly too high, most of all in the magnets Fe and FeSn, at 1.7 and 2.6 times the measured."}, "notes": ["BoltzTraP2 interpolated the bands from 180 irreducible k-points. The sums over the Fermi surface are at 300 K, without spin–orbit coupling. The plasma frequency is Drude's, unscreened. All electrons are taken to have one mean free path λ, which isn't calculated. Correlations that make electrons heavier are left out."], "values": {"plasma_frequency_eV": 4.77, "rms_fermi_velocity_1e5_m_per_s": 8.28, "resistivity_times_mean_free_path_1e-16_ohm_m2": 21.0, "lowest_plasma_frequency_eV": 1.31, "highest_plasma_frequency_eV": 5.76, "resistivity_times_mean_free_path_along_best_axis_1e-16_ohm_m2": 14.7, "resistivity_times_mean_free_path_along_worst_axis_1e-16_ohm_m2": 150}, "structure": {"cell": {"a": 4.103, "c": 6.628}, "sites": [["Ca", "1a", 0, 0, 0], ["Sb", "1a", 0, 0, 0.4933], ["Sb", "1b", 0.5, 0.5, 0.636], ["P", "1b", 0.5, 0.5, 0.0056]], "relaxed_in": "r²SCAN+rVV10", "starting_structure": "a calculated one from the Alexandria database"}, "ground_state": {"method": "r²SCAN+rVV10", "program": "dft", "energy_above_hull_meV_per_atom": 96, "magnetic_order": "none"}, "notes_on_the_results": {"notes": ["The plasma frequency is 5.76 eV in the ab plane and 1.31 along c, with a root mean square of 4.77. On their own k-mesh, these sums have 0.35 states per eV and atom at the Fermi level.", "The resistivity times λ is 14.7 × 10⁻¹⁶ Ω m² in the ab plane and 150 along c, with a harmonic mean of 21.0."]}, "run_times": {"this_property": ["r²SCAN+rVV10 single point with band energies, 2 runs (4 atoms, 384 k-points): 24 s (bands at 75 k-points) and 25 s (bands at 180 k-points) on 4 vCPUs (Intel Xeon).", "r²SCAN+rVV10 single point with band energies (4 atoms, 384 k-points, bands at 320 k-points): 9 s on 16 vCPUs (Intel Xeon).", "BoltzTraP2, band interpolation and Boltzmann transport, 2 runs (4 atoms, 3 bands): 6 s (75 irreducible k-points) and 7 s (180 irreducible k-points) on 4 vCPUs (AMD EPYC).", "Together these used 6.5 vCPU-minutes."]}}